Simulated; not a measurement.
{"step": "CH3C(C)CH* → CH2C(C)CH* + H*", "face": "θ-CuAl₂(101)", "about": "Part of a network of reactions for the thermal atomic layer deposition of CuAl2 on itself. The slab was cut from the crystal at rev-vdW-DF2's lattice (a = 6.044, c = 4.870 Å), and is 6.3 Å thick, with its lowest 42% of atoms held and Al and Cu outermost. In rev-vdW-DF2 its surface energy is 20% above that of the lowest face that was tried, (001), at chemical potentials midway between those of the film's equilibria with its two neighbouring solids. In rev-vdW-DF2's tests of this slab with Cl, CO and an adatom, a finer k-mesh than the energies' moved an energy of adsorption by up to 0.03 eV (2.5%), a wider cell (where the site was the same) by 0.01 eV (1.1%), and more held layers by 0.11 eV (10.4%), where the percentages are of those energies' mean size. By rev-vdW-DF2's static energies this ending would take up more Al even at the film's Al-poor limit, so a lone fragment here binds to a face that would probably be partly covered. The film is taken to be this form of the crystal, though it may grow in another, or be amorphous.", "method": "Plane-wave PAW DFT in our DFT code. rev-vdW-DF2 made the structures and vibrations, from starts that learned potentials proposed, and r²SCAN+rVV10, optB88-vdW and RPBE are single points on those structures. optB88-vdW is close kin to rev-vdW-DF2, so their agreement shows little, and RPBE has no dispersion, so it binds large fragments too weakly. A star marks what is adsorbed. Each fragment is alone in its cell on a clean face, where a film that grows is crowded and rough. Energies are electronic, with no zero-point energy unless they say so. The slab is Al48Cu24, with its lowest 30 atoms held, in a cell of 1.41 nm² by 22.5 Å, with a dipole correction. Its k-mesh is 2×2 shifted for structures and 3×3 shifted for energies, which are extrapolated from a Gaussian smearing of 0.2 eV. Each energy had a search for lower electronic states. rev-vdW-DF2's also tested for a magnet, and the other methods have spin only where it found one. Wavenumbers are with the slab held still, so by the reduced mass the stretch of a bond to one of its atoms is too low, by up to about half where that atom is much the lighter. Reactants and products are each at their lowest found, and apart, from runs that aren't among those timed here. Atoms count as bonded within 1.22 times the sum of their covalent radii plus 0.1 Å, and hollows of different stacking aren't told apart.", "search": "The learned potential PET-MAD began 18 scans and 40 guesses with the bonds half made, and refined the lowest, which it also tried at 24 other places. Another learned potential climbed from 32 copies of the lowest tops. DFT tried 2 of the lowest paths, and a lower one may exist. Moves between sites and conformers are taken to be faster than the step. One calculator jumped between all these structures, which is the likely cause of any warning on its trajectory's energy.", "known_errors": ["Against 15 barriers of small molecules on Ru, Rh, Ir and NiAl, derived from measurements (three are those of functionals that match molecular beams, one of them RPBE), the mean absolute error was 0.41 eV (46% of the mean size) in rev-vdW-DF2, 0.50 (55%) in r²SCAN+rVV10, 0.35 (39%) in optB88-vdW and 0.16 (18%) in RPBE. On average rev-vdW-DF2 put the 7 from the gas 0.56 eV (77%) too low, the 5 splittings on the surface 0.29 eV (31%) too low and the 3 recombinations 0.28 eV (22%) too high. In rev-vdW-DF2, 29 differences between them of over 0.2 eV (0.87 on average) were 58% off, and 86% had the right sign. So rev-vdW-DF2 missed our pass mark (0.2 eV and 25%, with differences under 50% off and 85% right in sign). RPBE met it. Trends between faces are barely tested. No measured case had a halogen, a precursor or a large ligand, or was on Mo or a silicide.", "A random 162 steps were searched again on PET-MAD alone, about three times as hard and from another seed. In rev-vdW-DF2 its top was over 0.1 eV lower (about 14% of a typical barrier) in 24, and that much higher in 11. Only 10 of the lower ones were converged saddles that lead to the products, and those were at most 0.5 eV lower.", "As a test of the program alone, VASP made r²SCAN+rVV10 single points on the same structures for 1099 steps of smaller fragments without spin. Its barriers differed from our DFT code's by a mean 0.004 eV (0.6% of their mean size), and by at most 0.03."], "outcome": "The top is a saddle that was converged on DFT's forces, with a negative curvature along its mode. DFT relaxations from its two sides gave the structures before and after it. Those could stop at 0.05 eV/Å, so either may be a shelf and no true minimum.", "top_above_the_reactants_eV": {"rev-vdW-DF2": 1.44, "r²SCAN+rVV10": 1.44, "optB88-vdW": 1.48, "RPBE": 1.54, "range": "0.10 eV, 7% of their mean size (0.04 eV without RPBE)"}, "reaction_energy_eV": {"rev-vdW-DF2": 0.45, "r²SCAN+rVV10": 0.37, "optB88-vdW": 0.47, "RPBE": 0.65, "range": "0.28 eV, 58% of their mean size (0.10 eV without RPBE)", "signs": "agree"}, "rates": {"about": "By transition-state theory, at kT/h over the highest in free energy of the top and the two sides, with no tunnelling, diffusion or count of equivalent paths. Where two fragments meet, a constant is per site, and is to be multiplied by both coverages. The adsorbate's atoms vibrate harmonically on a rigid slab, with imaginary modes and those under 50 cm⁻¹ raised to that, which understates the entropy of what is loosely bound.", "°C": [200, 300, 400], "forward": {"rev-vdW-DF2_zero_point_change_to_the_top_eV": -0.2, "rev-vdW-DF2_prefactor_over_the_top_at_300_°C_per_s": "2.6e+12", "log10_rate_constant_per_s": {"rev-vdW-DF2": [-0.9, 1.5, 3.2], "r²SCAN+rVV10": [-0.9, 1.5, 3.2], "optB88-vdW": [-1.3, 1.1, 2.8], "RPBE": [-1.9, 0.6, 2.4], "range": [1.0, 0.9, 0.8], "range_without_RPBE": [0.4, 0.4, 0.4]}}, "backward": {"rev-vdW-DF2_zero_point_change_to_the_top_eV": -0.07, "rev-vdW-DF2_prefactor_over_the_top_at_300_°C_per_s": "1.9e+13", "log10_rate_constant_per_s": {"rev-vdW-DF2": [3.3, 5.1, 6.4], "r²SCAN+rVV10": [2.6, 4.5, 5.9], "optB88-vdW": [3.2, 5.0, 6.3], "RPBE": [4.5, 6.1, 7.2], "range": [1.9, 1.6, 1.3], "range_without_RPBE": [0.7, 0.6, 0.5]}}}, "in_rev-vdW-DF2": {"apart": {"CH3C(C)CH*": "C to 3 Al; C to 1 Al and 1 Cu", "CH2C(C)CH*": "C to 3 Al; C to 1 Al (×2); C to 1 Al and 1 Cu", "H*": "H to 1 Al and 1 Cu"}, "along_the_path": {"before": {"eV_against_the_top_on_the_structures_mesh": -1.42, "parting_C5–H6_Å": 1.11, "bonded": "C to 3 Al; C to 1 Al and 1 Cu"}, "top": {"eV_against_the_top_on_the_structures_mesh": 0.0, "parting_C5–H6_Å": 1.8, "bonded": "C to 3 Al; C to 1 Al and 1 Cu; H to 1 Al and 1 Cu"}, "after": {"eV_against_the_top_on_the_structures_mesh": -0.61, "parting_C5–H6_Å": 3.36, "bonded": "C to 3 Al; C to 1 Al and 1 Cu; H to 1 Al and 1 Cu"}}, "at_the_top": {"bonds_to_the_slab_Å": {"C1–Al(s)": [1.97, 2.04, 2.11], "C3–Al(s)": [2.0], "C3–Cu(s)": [2.11], "H6–Cu(s)": [1.85], "H6–Al(s)": [1.89]}, "own_bonds_Å": {"C1–C2": 1.47, "C2–C3": 1.43, "C3–H4": 1.1, "C2–C5": 1.42, "C5–H7": 1.09, "C5–H8": 1.09}, "bader_charge_e": -3.01, "bader_charges_e": {"C1": -1.82, "C2": 0.0, "C3": -0.82, "H4": 0.02, "C5": -0.11, "H6": -0.34, "H7": 0.03, "H8": 0.04}, "work_function_eV": {"clean": 4.6, "with_it": 4.36}, "d_band_centre_of_the_bonded_atoms_when_clean_eV": -3.3, "largest_move_of_a_slab_atom_Å": 0.44, "wavenumbers_cm-1": "979i 141 211 263 311 326 449 508 555 616 673 748 793 904 944 963 1057 1098 1224 1291 1427 3002 3005 3092", "structure_Å": "C1 0.00 0.00 -0.01; C2 0.86 -0.16 1.18; C3 2.12 0.52 1.24; H4 2.67 0.42 2.18; C5 0.47 -1.15 2.12; H6 0.31 -2.58 1.04; H7 -0.60 -1.25 2.36; H8 1.16 -1.47 2.90; Al(s) 1.17 -0.12 -1.75; Al(s) -0.85 1.72 -0.46; Al(s) -0.89 -1.83 -0.22; Cu(s) 3.38 -0.24 -0.27; Al(s) 2.13 2.14 0.06; Cu(s) 0.44 -3.94 -0.22"}}, "run_times": ["a search for a fragment's poses with the learned potential PET-MAD (80 atoms): 1,219 s on 16 vCPUs (Intel Xeon).", "a search for a step's saddles with the learned potential PET-MAD (80 atoms): 654 s on 16 vCPUs (Intel Xeon).", "rev-vdW-DF2 search for a saddle and its ends in our DFT code, with the learned potential PET-MAD choosing the steps (80 atoms): 641 s on 16 vCPUs (Intel Xeon).", "rev-vdW-DF2 relaxation of a slab in our DFT code (72 atoms): 53 s on 16 vCPUs (Intel Xeon).", "rev-vdW-DF2 single point on a slab in our DFT code, with a search for lower electronic states, 3 runs (72 to 80 atoms): 18 to 324 s each on 16 vCPUs (AMD EPYC, Intel Xeon).", "r²SCAN+rVV10 single point on a slab in our DFT code, with a search for lower electronic states, 2 runs (72 to 80 atoms): 139 to 152 s each on 16 vCPUs (Intel Xeon).", "optB88-vdW single point on a slab in our DFT code, with a search for lower electronic states, 2 runs (72 to 80 atoms): 28 to 40 s each on 16 vCPUs (AMD EPYC).", "RPBE single point on a slab in our DFT code, with a search for lower electronic states, 2 runs (72 to 80 atoms): 21 to 95 s each on 16 vCPUs (AMD EPYC, Intel Xeon).", "searches for saddles and their ends with a learned potential, and not DFT (80 atoms): 22 s on one shared H100.", "rev-vdW-DF2 force constants of an adsorbate by finite differences in our DFT code, 2 runs (80 atoms): 434 to 614 s each on 16 vCPUs (Intel Xeon)."]}